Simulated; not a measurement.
{"formula": "C13H11ClCuN3", "space_group": "Cmc2_1", "property": "self-trapping of a carrier as a small polaron", "of": {"carrier": "electron"}, "method": {"name": "r²SCAN+rVV10 supercell at one k-point, searched from several distortions in PBEsol, with the carrier's self-interaction avoided by taking its energy from an orbital of the distorted, neutral cell and its forces from a run with a twentieth of it", "program": "VASP 6.6.1, with our DFT code for the permittivities", "known_error": "In 34 cases in oxides and halides, of which only three were free holes, it agreed with measurement on whether a carrier traps itself."}, "notes": ["A starting distortion around a single atom was calculated for C, and for no other element.", "Only a few of the crystal's bonds and sites were distorted, so a trap elsewhere isn't ruled out.", "The remaining notes are on the crystal's structure and ground state.", "r²SCAN binds monovalent Cu in halides too weakly against divalent Cu and the metal, by 0.3 to 0.5 eV for each Cu atom in our tests against measurement. So it makes the real CuCl, CuBr and CuI unstable, and halides with less Cu too stable.", "r²SCAN+rVV10 puts Cu's and Ag's filled d levels too high, so such a compound's gap is typically 0.6 to 1.1 eV too narrow, and can close."], "structure": {"cell": {"a": 13.833, "b": 11.519, "c": 7.121}, "sites": [["Cu", "4a", 0, 0.1105, 0.0022], ["C", "4a", 0, 0.4906, 0.2332], ["C", "8b", 0.0852, 0.3202, 0.1176], ["C", "8b", 0.0874, 0.4351, 0.196], ["C", "8b", 0.1724, 0.263, 0.0785], ["C", "8b", 0.1789, 0.4867, 0.2321], ["C", "8b", 0.2371, 0.0699, 0.6915], ["C", "8b", 0.2392, 0.1837, 0.6115], ["N", "4a", 0, 0.2661, 0.0797], ["N", "8b", 0.1537, 0.2384, 0.5751], ["H", "4a", 0, 0.4219, 0.7903], ["H", "8b", 0.0964, 0.1861, 0.5489], ["H", "8b", 0.157, 0.3093, 0.4917], ["H", "8b", 0.1699, 0.1766, 0.0172], ["H", "8b", 0.1676, 0.0297, 0.7197], ["H", "8b", 0.1805, 0.4268, 0.7925], ["Cl", "4a", 0, 0.054, 0.3749]], "relaxed_in": "r²SCAN+rVV10", "starting_structure": "a measured one from the Crystallography Open Database"}, "values": {"trapping_energy_eV": 0.0}, "ground_state": {"method": "r²SCAN+rVV10", "program": "our DFT code", "energy_above_hull_meV_per_atom": 166, "magnetic_order": "none"}, "notes_on_the_results": {"notes": ["The supercell has 116 atoms, and its images lie 11.5 Å apart. In that cell, at one mean-value k-point, away from Γ, VASP relaxed three starting distortions with PBEsol, in which none bound the electron, and then the likeliest of them with r²SCAN+rVV10. In r²SCAN+rVV10, at that k-point, the undistorted cell's lowest empty orbital is 75% on C and 21% on N, counting only what lies within spheres about the atoms, which would miss much of it if it is s-like.", "No self-trapped electron was found. From the likeliest starting structure it spread too far to count as localised in both functionals, even when the forces that it exerts on the atoms were artificially increased. So the trapping energy is given as 0. A large polaron, wider than the cell, isn't ruled out.", "The remaining notes are on the crystal's structure and ground state.", "Its volume ends 5% smaller than in the measured structure from which it began. The calculation leaves out thermal and zero-point expansion."]}, "run_times": {"this_property": ["Our DFT code, r²SCAN single point (58 atoms, 16 k-points): 22 s on 4 vCPUs (AMD EPYC).", "Our DFT code, r²SCAN single point (58 atoms, 64 k-points): 21 s on 16 vCPUs (AMD EPYC).", "Our DFT code, r²SCAN single point with band energies, 2 runs (58 atoms, 16 k-points): 21 s (bands at 23 k-points) and 37 s (bands at 47 k-points) on 16 vCPUs (AMD EPYC).", "Our DFT code, r²SCAN DFPT Γ-point phonons, permittivity and Born charges with their ground state (58 atoms, 32 k-points, further k-points of its own for the field's response): 3.2 min on 16 vCPUs (Intel Xeon)."]}}